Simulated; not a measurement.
{"formula": "CH10AlFN2O6P2", "space_group": "Cmcm", "property": "point defect", "of": {"defect": "Mg on Al's site"}, "method": {"name": "HSE06 supercell at one k-point, with the atoms held where r²SCAN+rVV10 left them after a search in PBEsol, and corrected for its size", "program": "VASP 6.6.1, with our DFT code for the band gap and the permittivities, and pydefect 0.10.1 for the correction", "known_error": "Only two deep acceptors' levels were checked, which were 0.06 and 0.13 eV deeper than measured; it binds localised holes less deeply than our study in r²SCAN, by up to 2 eV in the widest gaps."}, "notes": ["Charges from +1 to −1 were calculated, in a supercell of 92 atoms whose images lie 9.1 Å apart. There, at one mean-value k-point, away from Γ, VASP relaxed eight defect structures with PBEsol, and then, with r²SCAN+rVV10, the best at each charge that the defect held. A relaxation stops, often at its first step in the second functional, once it is predicted to gain under 4 meV more in the first or 8 meV in the second, and that gain is counted. One that runs out of steps may have up to 50 meV left. The size correction (after Kumagai and Oba) uses a static permittivity of 4.6 to 5.6 by axis.", "Only the nearest neighbours are listed, so longer bonds may be left out.", "The remaining notes are on the crystal's structure and ground state.", "The gap in r²SCAN+rVV10 is typically 20 to 30% too narrow, by our tests."], "caution": "Some of these results are doubtful; see the notes after them.", "values": {"host_band_gap_eV": 7.34, "stable_charges": [0, -1], "further_charges_may_be_stable": true, "transition_levels": [{"charges": "0/-1", "above_valence_band_eV": 0.93, "below_conduction_band_eV": 6.41}]}, "structure": {"cell": {"a": 16.613, "b": 7.374, "c": 7}, "sites": [["N", "8g", 0.1782, 0.238, 0.25], ["H", "8f", 0, 0.5167, 0.6261], ["H", "8g", 0.1764, 0.3792, 0.25], ["H", "8g", 0.2373, 0.1919, 0.25], ["H", "16h", 0.1477, 0.1944, 0.1301], ["Al", "4a", 0, 0, 0], ["C", "4c", 0, 0.5726, 0.25], ["P", "8g", 0.0885, 0.7166, 0.25], ["O", "8g", 0.1652, 0.6086, 0.25], ["O", "16h", 0.0807, 0.1639, 0.5701], ["F", "4c", 0, 0.0935, 0.25]], "relaxed_in": "r²SCAN+rVV10", "starting_structure": "a measured one from the Crystallography Open Database"}, "ground_state": {"method": "r²SCAN+rVV10", "program": "our DFT code", "energy_above_hull_meV_per_atom": 0, "magnetic_order": "none"}, "notes_on_the_results": {"notes": ["VASP then ran HSE06 on two of the defect's structures and on the perfect cell, with the atoms held. Those are the states that were stable in r²SCAN or might become so, and the hybrid hasn't tested any other charge. The valence-band top is the perfect cell's highest level, moved by r²SCAN's step from its k-point to the true top, and the gap of 7.3 eV is HSE06's by our DFT code.", "As the Fermi level rises through the gap, the defect's charge goes from 0 to −1. (0/−1) lies 0.93 eV above the valence-band top and 6.41 eV below the conduction-band bottom. No positive state was found to be stable in the gap (but no starting structure put a second hole into the first one's distortion).", "Counting from the valence-band top, the study from r²SCAN+rVV10's energies, in the same gap, has (0/−1) at 2.15 eV. That study's energy at a charge of 0 isn't plain r²SCAN's, whose self-interaction tends to spread a carrier. The trapped hole's energy is taken from its orbital, as calculated in the same structure without that carrier.", "At a charge of −1, it has 2 F at 2.00 Å and 4 O at 2.03 Å, where Al had 4 O at 1.87 Å and 2 F at 1.88 Å. At a charge of 0, with one unpaired electron and 88% of the atoms' spin on two O, it has 2 F at 1.98 Å and 4 O at 2.00 to 2.23 Å, where Al had 4 O at 1.87 Å and 2 F at 1.88 Å.", "At a charge of 0, HSE06 leaves a force of 0.9 eV/Å, net of any in the perfect cell, on an atom, so that state might gain up to some tenths of an eV by relaxing. With self-interaction taken out, the study in r²SCAN traps a hole 2.15 eV from the valence-band top, at a charge of 0. Methods can differ by half an eV or more on such a carrier, even on one structure.", "HSE06 often makes so wide a gap too narrow, by a few tenths of an eV or, in the widest, by over 2 eV, so levels may lie further from one edge or both than is given, and one just inside the true gap may be missed."]}, "run_times": {"this_property": ["Our DFT code, r²SCAN single point (46 atoms, 24 k-points): 11 s on 4 vCPUs (AMD EPYC).", "Our DFT code, r²SCAN single point (46 atoms, 90 k-points): 11 s on 16 vCPUs (AMD EPYC).", "Our DFT code, r²SCAN single point with band energies, 2 runs (46 atoms, 24 k-points): 8 s (bands at 18 k-points) and 11 s (bands at 33 k-points) on 16 vCPUs (AMD EPYC).", "Our DFT code, HSE06 single point with band energies (46 atoms, 3×3×3 k-mesh, bands at 2 k-points): 2.1 min on 16 vCPUs (AMD EPYC).", "Our DFT code, r²SCAN single point with band energies (46 atoms, 48 k-points, bands at 4 k-points): 8 s on 16 vCPUs (AMD EPYC).", "Our DFT code, r²SCAN DFPT Γ-point phonons, permittivity and Born charges with their ground state (46 atoms, 24 k-points, further k-points of its own for the field's response): 65 s on 16 vCPUs (AMD EPYC).", "pydefect, finite-size charge corrections, 17 runs: 2 to 4 s each on 4 vCPUs, summing to 45 s.", "Its runs, timed or not, include those on the perfect crystal, and the semilocal search for the defect's structures."]}}